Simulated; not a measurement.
{"defect": "a vacancy of O", "place": "3.4 Å into the amorphous Al₂O₃ from interface 1, β-Ga₂O₃(-201) under amorphous Al₂O₃", "stack": "amorphous Al₂O₃ on β-Ga₂O₃(-201)", "series": ["the O vacancy in a stack of amorphous Al₂O₃ on β-Ga₂O₃(-201), by its depth at interface 1, β-Ga₂O₃(-201) under amorphous Al₂O₃"], "model": "The clean cell has 270 atoms and is 10.6 × 10.6 Å in the plane. It repeats 14 Å of β-Ga₂O₃ and 11 Å of amorphous Al₂O₃, with no vacuum. The periodic stack has 14 Å of β-Ga₂O₃(-201), at its own lattice, and 11 Å of amorphous Al₂O₃, with two abrupt interfaces and no hydrogen. The glass was melted and quenched between the crystal's faces, with springs to keep the crystal whole, on the learned potential NEP89, and then annealed on the learned potential PET-MAD, while a restraint kept the layers from polarising along the normal. This one was chosen from 8 that r²SCAN relaxed, by their energies, gaps, built-in fields and odd coordinations. r²SCAN aged it by keeping whichever of 350 local disturbances lowered it, and relaxed its atoms and its period. It keeps a mean in-plane tension of 4 GPa, the interfaces' own included. It is one model of many possible local structures. The Al₂O₃ has partly ordered, following the crystal, with its O in five planes, so it is no true glass, though its band edges are taken as the glass's.", "method": "Plane-wave PAW DFT in our DFT code, with waves that fade out about a cutoff of 510 eV and end at 561, the one k-point (¼, ¼, ¼) and 0.01 eV of Gaussian smearing. The meta-GGA r²SCAN and the screened hybrid HSE06 each relaxed all the atoms, at a fixed lattice. The learned potential PET-MAD, which knows no charge, relaxed 56 starts near this site and proposed 18 forms. Rough neutral single points, and then the relaxed states' orbitals, suggested which charges could be stable with the Fermi level between about 0.4 and 5.8 eV on HSE06's scale below. No charge past ±4 was tried, nor past ±2 in a cell that differs from the clean one only by an O atom or an added H. r²SCAN relaxed the likeliest forms, and some that were built by rule, with the charge +2, +1 or 0. In each charge that it held, it also relaxed any new form among the lowest two that another learned potential found from those forms and 32 or more distortions. That search had two rounds, whose starts and forms are counted together, repeats included. The second had more and other distortions, and handed up to twice as many forms to r²SCAN. HSE06 relaxed the lowest of them and further starts, with the charge +2, +1 or 0. Each charge's lowest state was then solved again, in every functional, with a free spin and a search for lower electronic states. A charge counts only if it stays at the defect. Its periodic images are removed by this study's own solution of Komsa and Pasquarello's model, with a Gaussian charge and a fitted dipole between layers of calculated permittivity, lined up at the far atoms. As a check, HSE06 relaxed each state again in a cell of twice the area, without that search. A layer's band edges are calculated apart, in the same functional on a k-mesh, and lined up by the potential at its inner atoms. They are the bulk material's, and lack a thin layer's confinement, though a monolayer's are those of the lone sheet. A crystal's have r²SCAN's shift from spin–orbit coupling, which nothing else has, and a glass's lie in the tails of its bands. No energy has vibrations or temperature.", "known_errors": "Against 10 measured levels of dangling bonds at Si and SiC under SiO₂, HSE06 was 0.58 eV off on average (28% of the gap). That failed our check, as it did no better between like cases than predicting no change. On Si its +1/0 levels were on average 0.31 eV too low (28%), and its 0/−1 levels 0.13 eV too high (12%). On SiC those of a C adatom over a second-layer C, which may not be the measured centre, were 2.01 eV too high (62%). Against 46 measured levels of main-group defects in bulk crystals, placed in the middle of such stacks' channels, HSE06 gave a value for 43, and was 0.13 eV off on average (7% of the gap). That missed our marks, but beat predicting no change between like cases. Against 24 measured levels of transition metals placed likewise, HSE06 was 0.18 eV off on average (13% of the gap). That passed our check. Against 9 measured levels in insulators, which are less surely assigned, HSE06 gave a value for 7, and was 0.54 eV off on average (8% of the insulator's calculated gap), mostly too low. That missed our marks, but beat predicting no change between like cases. Against 36 measured valence offsets at insulators, HSE06 was 0.73 eV off on average (36% of their size), mostly too low. That missed our marks, but beat predicting no change between like cases. HSE06's isotropic hyperfine couplings were a median of 22% from 9 measured ones. That missed our marks, but beat predicting no change between like cases. This stack's HSE06 barrier for holes from β-Ga₂O₃ into amorphous Al₂O₃, as a mean over its interfaces, is 0.77 eV (14% of the latter layer's calculated gap) under the median of 3 laboratories' measurements, which span 0.8 eV. A 4×4 k-mesh moved r²SCAN's formation energies of seven defects by up to 0.03 eV (about 1%) in a stack on Si that is 12 Å wide, and a Si vacancy's by 0.18 eV (about 5%) in one of 11 Å. The search for forms had one round unless the method says two, and it can miss a lower one, above all in a glass. After one round, a harder search put some charge over 0.1 eV lower in r²SCAN in 18 of 70 random defects, by 0.55 eV on average (19% of those formation energies) and up to 1.3. After two, a third round did so in 8 of 50 others, by 0.47 eV on average (23% of those formation energies) and up to 1.0. A state with fewer than two unpaired electrons had our DFT code's light search for lower electronic states, and its standard one lowered none of 180 such states. In 139 defects, VASP's r²SCAN levels on the same structures differed by 0.02 eV on average (0.8% of the first layer's HSE06 gap).", "notes": ["No vacancy was annealed. An ionic glass can close up around an ionised one, so charge +2 may reach lower forms, which would raise its levels. In two bulk cells of amorphous IGZO, anneals gained 0.5 to 0.9 eV, though much of that may have been the glass's own ageing.", "The defect may have further levels in its own layer's wider gap, since a charge whose orbital lies in the bands of β-Ga₂O₃ can't be kept on it here.", "In HSE06 the valence band of amorphous Al₂O₃ reaches into the gap of β-Ga₂O₃, to 0.68 eV, so a level or a Fermi level under that lies in that band.", "At a level outside the gap of β-Ga₂O₃, one of the two charges would in time give its carrier to those bands. It stays at the defect here, since this thin cell's gap is wider or its own atoms hold it."], "conventions": "Edges, levels and orbitals count from each functional's own valence edge of β-Ga₂O₃, where that layer comes nearest to the defect. A formation energy has the Fermi level there, and exchanges atoms with O₂ molecules. Atoms keep their numbers in the clean stack. The near atoms' places count from the defect's centre, with z across the layers. Each is at its periodic image nearest that, so a bond may cross the cell's edge. An IAO charge is an atom's charge in our DFT code's intrinsic atomic orbitals. A distortion includes any shift of whole layers against each other, which so small a cell can exaggerate.", "the_site_in_the_clean_stack_in_HSE06": {"atoms": [{"atom": "O231", "bonds_angstrom": ["Al 1.746", "Al 1.755", "Al 1.971"], "bond_angles_degrees": [99.3, 118.9, 137.4], "iao_charge": -0.89}], "distances_between_its_neighbours_angstrom": [2.84, 3.01, 3.47]}, "band_edges_eV": {"HSE06": {"β-Ga₂O₃": {"valence": 0.0, "conduction": 4.19}, "amorphous Al₂O₃": {"valence": 0.68, "conduction": 6.12}}, "HISS": {"β-Ga₂O₃": {"valence": 0.0, "conduction": 5.35}, "amorphous Al₂O₃": {"valence": 0.73, "conduction": 7.24}}, "TASK": {"β-Ga₂O₃": {"valence": 0.0, "conduction": 4.22}, "amorphous Al₂O₃": {"valence": 0.72, "conduction": 6.84}}, "r²SCAN": {"β-Ga₂O₃": {"valence": 0.0, "conduction": 3.02}, "amorphous Al₂O₃": {"valence": 0.66, "conduction": 5.04}}, "G₀W₀ from HSE06, in the bulk crystal, on HSE06's scale, with no like correction to the defect's levels": {"known_error": "G₀W₀'s edges aren't shown to be better than the hybrids'. It has no vertex terms or vibrations, its gap of Si is 1.41 eV, or 26% over the 1.12 measured at room temperature, and a start from r²SCAN made seven crystals' gaps 6 to 15% narrower.", "β-Ga₂O₃": {"valence": -1.09, "conduction": 4.38}}}, "lowest held charges as the Fermi level rises through the gap of β-Ga₂O₃": {"HSE06": ["+2", "0"], "HISS": ["+2", "0"], "TASK": ["+2", "0"], "r²SCAN": ["+2"]}, "charge_transition_levels": [{"charges": "+2/+1", "eV": {"HSE06": 4.49, "HISS": 5.29, "TASK": 3.85, "r²SCAN": 3.52}, "against β-Ga₂O₃": {"over the conduction edge": ["HSE06", "r²SCAN"], "in the gap": ["HISS", "TASK"]}, "in_HSE06": {"both_charges_can_be_the_lowest": false, "mass_weighted_distortion_angstrom_root_u": 8.5, "note": "The two charges differ in their bonds, so the distortion and any relaxation energy include that rebonding, which may have a barrier.", "from the edges of β-Ga₂O₃, eV": {"over_valence": 4.49, "under_conduction": -0.29}, "from the edges of amorphous Al₂O₃, eV": {"over_valence": 3.81, "under_conduction": 1.63}, "at the fixed atoms of charge +1": {"vertical_level_eV": 1.31, "relaxation_energy_eV": 3.17}, "eV in a cell of twice the area": 4.35}}, {"charges": "+2/0", "eV": {"HSE06": 4.06, "HISS": 4.85, "TASK": 3.57, "r²SCAN": 3.19}, "against β-Ga₂O₃": {"in the gap": ["HSE06", "HISS", "TASK"], "over the conduction edge": ["r²SCAN"]}, "in_HSE06": {"both_charges_can_be_the_lowest": true, "mass_weighted_distortion_angstrom_root_u": 10.0, "note": "The two charges differ in their bonds, so the distortion and any relaxation energy include that rebonding, which may have a barrier.", "from the edges of β-Ga₂O₃, eV": {"over_valence": 4.06, "under_conduction": 0.14}, "from the edges of amorphous Al₂O₃, eV": {"over_valence": 3.38, "under_conduction": 2.06}, "eV in a cell of twice the area": 3.98}}, {"charges": "+1/0", "eV": {"HSE06": 3.63, "HISS": 4.41, "TASK": 3.3, "r²SCAN": 2.86}, "against β-Ga₂O₃": {"in the gap": ["HSE06", "HISS", "TASK", "r²SCAN"]}, "in_HSE06": {"both_charges_can_be_the_lowest": false, "mass_weighted_distortion_angstrom_root_u": 2.9, "from the edges of β-Ga₂O₃, eV": {"over_valence": 3.63, "under_conduction": 0.57}, "from the edges of amorphous Al₂O₃, eV": {"over_valence": 2.95, "under_conduction": 2.49}, "at the fixed atoms of charge +1": {"vertical_level_eV": 4.84, "relaxation_energy_eV": 1.21}, "at the fixed atoms of charge 0": {"vertical_level_eV": 2.09, "relaxation_energy_eV": 1.53}, "eV in a cell of twice the area": 3.61}}], "U = E(q+1) + E(q−1) − 2E(q), in eV, by q": {"+1": {"HSE06": -0.86, "HISS": -0.88, "TASK": -0.55, "r²SCAN": -0.66}}, "charge_states": [{"charge": "+2", "formation_energy_eV": {"HSE06": -2.34, "HISS": -3.48, "r²SCAN": -0.3}, "in_HSE06": {"net_spin_moment_mu_B": 0, "atoms": [{"atom": "Al163", "bonds_angstrom": {"O246": 1.735, "O260": 1.735, "O270": 1.81, "O202": 1.865}, "bond_angles_degrees": [89.5, 94.3, 103.9, 111.7, 115.7, 138.1], "iao_charge": 1.38, "iao_charge_in_the_clean_stack": 1.34}, {"atom": "Al165", "bonds_angstrom": {"O221": 1.745, "O209": 1.754, "O201": 1.78, "O131": 1.897}, "bond_angles_degrees": [94.4, 99.7, 107.7, 111.0, 117.9, 120.9], "iao_charge": 1.34, "iao_charge_in_the_clean_stack": 1.33}, {"atom": "Al162", "bonds_angstrom": {"O230": 1.769, "O211": 1.785, "O262": 1.829, "O270": 1.837}, "bond_angles_degrees": [92.6, 95.9, 100.4, 121.7, 121.8, 122.2], "iao_charge": 1.38, "iao_charge_in_the_clean_stack": 1.34}, {"atom": "Al183", "bonds_angstrom": {"O234": 1.783, "O246": 1.902, "O200": 1.931, "O243": 1.943, "O269": 1.982}, "iao_charge": 1.3, "iao_charge_in_the_clean_stack": 1.3}, {"atom": "O202", "bonds_angstrom": {"Al195": 1.813, "Al166": 1.85, "Al163": 1.865}, "bond_angles_degrees": [86.9, 116.8, 128.6], "iao_charge": -0.88, "iao_charge_in_the_clean_stack": -0.89}], "distances_across_the_defect_angstrom": {"Al163–Al162": 3.46, "Al163–Al165": 4.44, "Al165–Al162": 4.45}, "new_bonds_angstrom": {"O131–Al165": 1.9, "Al163–O202": 1.86, "Al183–O269": 1.98}, "broken_bonds_angstrom": {"Al183–O202": 2.4}, "largest_move_of_a_host_atom_angstrom": {"within 5 Å": 1.02, "beyond": 0.33}, "included_correction_for_periodic_images_eV": 0.29, "near_atoms_angstrom": {"O270": [1.43, -0.91, 1.22], "O262": [-1.58, -1.53, 0.31], "Al162": [0.09, -2.1, 0.78], "Al163": [1.83, 0.85, 1.31], "O201": [-1.1, -0.78, -2.16], "Al165": [-0.48, 0.86, -2.49], "O221": [1.16, 1.3, -2.05], "O232": [-0.14, 2.82, -0.05], "O260": [0.61, 1.5, 2.35], "O253": [1.72, -1.46, -2.27], "O246": [2.52, 2.07, 0.28], "O211": [1.09, -3.11, -0.3], "Al196": [-2.75, -1.32, -1.3], "Al190": [-0.31, 2.95, 1.71], "Al153": [0.09, -1.98, -2.84], "Al155": [-2.98, -1.12, 1.36], "O209": [-1.57, 2.21, -2.27], "Al166": [3.24, -1.28, 1.44], "O230": [-0.31, -3.47, 1.83], "O202": [3.45, 0.43, 2.13], "O131": [-0.59, 0.88, -4.38], "Al183": [4.14, 2.52, 1.16], "O234": [3.37, 3.34, 2.54], "O200": [5.28, 1.52, -0.04], "Al195": [3.9, 0.55, 3.88], "O243": [-4.85, 2.64, 2.26], "O269": [4.75, 4.08, 0.11]}}, "change of HSE06's formation energy in a cell of twice the area, eV": 0.12, "higher_forms_without_the_electronic_search": {"r²SCAN": [{"eV_higher": 0.27, "net_spin_moment_mu_B": 0, "new_bonds_angstrom": {"O131–Al165": 1.89, "Al163–O232": 1.94}, "broken_bonds_angstrom": {"Al194–O232": 2.39}}, {"eV_higher": 0.32, "net_spin_moment_mu_B": 0, "new_bonds_angstrom": {"Al163–O232": 1.88, "Al165–O232": 1.83}, "broken_bonds_angstrom": {"Al193–O232": 2.75, "Al194–O232": 3.05}}]}}, {"charge": "+1", "formation_energy_eV": {"HSE06": 2.14, "HISS": 1.81, "r²SCAN": 3.23}, "in_HSE06": {"net_spin_moment_mu_B": 1, "atoms": [{"atom": "Al163", "bonds_angstrom": {"O260": 1.758, "O246": 1.767, "O270": 1.807, "Al165": 2.821}, "bond_angles_degrees": [96.7, 101.3, 105.9, 109.8, 113.3, 130.2], "iao_charge": 1.15, "iao_charge_in_the_clean_stack": 1.34}, {"atom": "Al165", "bonds_angstrom": {"O221": 1.775, "O209": 1.776, "O201": 1.867, "O232": 2.199, "Al163": 2.821}, "iao_charge": 1.13, "iao_charge_in_the_clean_stack": 1.33}, {"atom": "Al162", "bonds_angstrom": {"O230": 1.765, "O211": 1.784, "O262": 1.83, "O270": 1.848}, "bond_angles_degrees": [92.9, 96.2, 99.3, 120.9, 122.4, 122.9], "iao_charge": 1.36, "iao_charge_in_the_clean_stack": 1.34}], "distances_across_the_defect_angstrom": {"Al163–Al165": 2.82, "Al163–Al162": 3.14, "Al165–Al162": 3.89}, "largest_move_of_a_host_atom_angstrom": {"within 5 Å": 0.33, "beyond": 0.12}, "hirshfeld_spins": {"Al163": 0.29, "Al165": 0.27, "O232": 0.09, "O221": 0.06}, "hyperfine_couplings_MHz": [{"atom": "Al163", "isotope": "Al-27", "isotropic": 433.9, "principal_values": [407.4, 407.9, 486.3]}, {"atom": "Al165", "isotope": "Al-27", "isotropic": 351.1, "principal_values": [328.9, 330.0, 394.4]}, {"atom": "O232", "isotope": "O-17", "isotropic": -78.0, "principal_values": [-105.8, -64.3, -63.9]}, {"atom": "O270", "isotope": "O-17", "isotropic": -50.4, "principal_values": [-64.7, -43.4, -43.0]}], "localised_orbitals": [{"eV": 2.12, "spin": "up", "filling": 1.0, "share_on_the_near_atoms": 0.94, "largest_shares": {"Al163": 0.28, "Al165": 0.25, "O232": 0.11, "O221": 0.08}}, {"eV": 4.64, "spin": "down", "filling": 0.0, "share_on_the_near_atoms": 0.73, "largest_shares": {"Al165": 0.2, "Al163": 0.19, "O232": 0.07, "O221": 0.05}}], "included_correction_for_periodic_images_eV": 0.11, "near_atoms_angstrom": {"Al163": [1.2, 0.82, 0.82], "Al165": [-0.46, 1.02, -1.44], "O270": [1.39, -0.91, 1.29], "Al162": [0.07, -2.11, 0.81], "O262": [-1.62, -1.57, 0.37], "O201": [-1.14, -0.62, -2.03], "O232": [-0.2, 2.72, -0.08], "O221": [1.15, 1.44, -2.04], "O260": [0.48, 1.5, 2.28], "O253": [1.66, -1.37, -2.24], "O246": [2.41, 2.0, 0.29], "O211": [1.08, -3.1, -0.27], "Al196": [-2.8, -1.27, -1.28], "Al153": [0.01, -1.82, -2.81], "O209": [-1.58, 2.21, -2.14], "Al190": [-0.37, 2.98, 1.72], "Al155": [-3.03, -1.12, 1.38], "O230": [-0.33, -3.48, 1.85]}}, "change of HSE06's formation energy in a cell of twice the area, eV": -0.01}, {"charge": "0", "formation_energy_eV": {"HSE06": 5.77, "HISS": 6.21, "r²SCAN": 6.09}, "in_HSE06": {"net_spin_moment_mu_B": 0, "atoms": [{"atom": "Al163", "bonds_angstrom": {"O260": 1.799, "O246": 1.837, "O270": 1.845, "Al165": 2.562}, "bond_angles_degrees": [98.0, 98.7, 100.0, 116.7, 120.2, 123.2], "iao_charge": 0.92, "iao_charge_in_the_clean_stack": 1.34}, {"atom": "Al165", "bonds_angstrom": {"O221": 1.83, "O209": 1.84, "O201": 1.897, "Al163": 2.562}, "bond_angles_degrees": [83.1, 96.8, 100.3, 117.3, 120.7, 133.9], "iao_charge": 0.92, "iao_charge_in_the_clean_stack": 1.33}, {"atom": "Al162", "bonds_angstrom": {"O230": 1.782, "O211": 1.785, "O270": 1.843, "O262": 1.846}, "bond_angles_degrees": [92.6, 97.1, 97.4, 115.4, 120.9, 128.5], "iao_charge": 1.34, "iao_charge_in_the_clean_stack": 1.34}], "distances_across_the_defect_angstrom": {"Al163–Al165": 2.56, "Al163–Al162": 2.96, "Al165–Al162": 3.67}, "new_bonds_angstrom": {"Al163–Al165": 2.56}, "largest_move_of_a_host_atom_angstrom": {"within 5 Å": 0.35, "beyond": 0.1}, "localised_orbitals": [{"eV": 2.81, "spin": "both", "filling": 1.0, "share_on_the_near_atoms": 0.94, "largest_shares": {"Al163": 0.28, "Al165": 0.28, "O232": 0.08, "O221": 0.07}}], "included_correction_for_periodic_images_eV": 0.0, "near_atoms_angstrom": {"Al163": [1.03, 0.74, 0.74], "Al165": [-0.43, 0.87, -1.36], "O270": [1.39, -0.95, 1.4], "Al162": [0.06, -2.06, 0.79], "O262": [-1.69, -1.63, 0.35], "O201": [-1.21, -0.7, -2.1], "O260": [0.48, 1.51, 2.27], "O221": [1.11, 1.49, -2.13], "O232": [-0.17, 2.95, -0.04], "O246": [2.33, 1.95, 0.3], "O253": [1.64, -1.36, -2.28], "O211": [1.06, -3.05, -0.31], "O209": [-1.55, 2.15, -2.06], "Al196": [-2.82, -1.3, -1.29], "Al153": [-0.01, -1.84, -2.84], "Al190": [-0.33, 3.01, 1.73], "Al155": [-3.05, -1.12, 1.37], "O230": [-0.31, -3.45, 1.84]}}, "change of HSE06's formation energy in a cell of twice the area, eV": -0.04, "higher_forms_without_the_electronic_search": {"r²SCAN": [{"eV_higher": 0.75, "net_spin_moment_mu_B": 0, "new_bonds_angstrom": {"Al162–O248": 1.87, "Al163–Al165": 2.62, "Al166–O263": 1.92}, "broken_bonds_angstrom": {"Al162–O262": 3.83, "Al173–O248": 2.92, "Al196–O263": 3.24}}]}}], "to_add_to_HSE06's_formation_energies_eV": {"with O from amorphous Al₂O₃ that is in equilibrium with the element Al": -5.0}, "agreement_of_the_functionals": {"formation_energies_of_one_sign": "3 of 3"}, "run_times": ["r²SCAN relaxation in our DFT code, 13 runs (269 to 270 atoms): 60 to 558 s each on 16 vCPUs (AMD EPYC, Intel Xeon).", "search of the defect's forms with the learned potential PET-MAD, 2 runs (269 atoms): 252 to 290 s each on 16 vCPUs (AMD EPYC).", "r²SCAN single point with a search for lower states in our DFT code (270 atoms): 108 s on 16 vCPUs (AMD EPYC).", "r²SCAN rough single points on the proposed forms in our DFT code, 4 runs (269 atoms): 39 to 156 s each on 16 vCPUs (AMD EPYC 9755).", "relaxations with a learned potential, and not DFT, 6 runs (269 atoms): 4 to 20 s each on one shared H100.", "r²SCAN single point with a search for lower states in our DFT code, 3 runs (269 atoms): 11 to 15 s each on one H100.", "r²SCAN relaxation in our DFT code, 5 runs (269 to 270 atoms): 11 to 13 s each on one H100.", "HSE06 relaxation in our DFT code (270 atoms): 278 s on 16 vCPUs (AMD EPYC).", "HSE06 single point with a search for lower states in our DFT code (270 atoms): 558 s on 32 vCPUs (AMD EPYC).", "HSE06 relaxation in our DFT code, 7 runs (269 to 540 atoms): 14 to 73 s each on one H100.", "HSE06 single point with a search for lower states in our DFT code, 6 runs (269 atoms): 35 to 57 s each on one H100.", "HISS single point with a search for lower states in our DFT code, 3 runs (269 atoms): 49 to 53 s each on one H100.", "HISS single point with a search for lower states in our DFT code (270 atoms): 734 s on 32 vCPUs (AMD EPYC).", "TASK single point with a search for lower states in our DFT code, 3 runs (269 atoms): 12 to 13 s each on one H100.", "TASK single point with a search for lower states in our DFT code (270 atoms): 107 s on 16 vCPUs (AMD EPYC)."]}